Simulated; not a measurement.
{"compound": "Ti(iPr-amd)(C5Me5)(Et)", "formula": "C20H37N2Ti", "g_per_mol": 353.4, "ligands_with_charges_guessed_from_their_bond_lengths": {"iPr-amd": "CC(C)N=C(C)[N-]C(C)C, bound by 2 N", "C5Me5": "Cc1c(C)c(C)[c-](C)c1C, bound by 5 C", "Et": "C[CH2-], bound by 1 C"}, "crystal": "The start is a measured structure (at 173 K, Trunkely et al., 2010, doi:10.1021/om100877d; COD 4067174). As it's used here, it's in P2_1/c and is made of molecules, with 8 C20H37N2Ti in a primitive cell.", "method": "Plane-wave PAW DFT in VASP 6.6.1, at 520 eV, without spin–orbit coupling. rev-vdW-DF2 relaxed the crystal, with its cell and in its starting symmetry unless a mode at Γ proved clearly unstable, and the free molecule. r²SCAN-D4, r²SCAN+rVV10 and, in all but the dearest crystals, PBE0-D4 are single points on those structures. The compound is taken to stay this crystal and to evaporate whole: melting, other crystal forms, the loss of a ligand and decomposition weren't calculated, so a value doesn't show that it can be sublimed. Each molecule is in a cube that keeps it over 9 Å from its images, with a dipole correction. The crystal's k-mesh is 1×1×1 for its energies, in a primitive cell of 15.3×16.8×17.4 Å, and repeats over at least 10.5 Å for its relaxation. PBE0's exact exchange is cut off at 7 Å in both phases. No larger or smaller molecule was tried in the vapour. Its vibrations weren't calculated, so it has no vapour pressure, and the crystal's stability is untested.", "known_errors": ["In a check against measurements, rev-vdW-DF2 met our marks for enthalpies and temperatures, but missed our mark for changes between like compounds. They're mostly halides, carbonyls, cyclopentadienyls and β-diketonates, with no amide or alkoxide. Some vibrations, single points and gases' shapes were redone after its first scores.", "On 69 measured crystals the enthalpy's mean error was 13% in rev-vdW-DF2, 13% in r²SCAN-D4, 19% in r²SCAN+rVV10 and 11% in PBE0-D4, with biases of +8%, +3%, +17% and +3%. Part of that is the measurements', as two of one compound differ by 13% on average, in the 39 that have several. In rev-vdW-DF2 the change between 92 like pairs was off by 14 kJ/mol (81% of its mean size), with the right sign in 40 of the 53 changes of 10 kJ/mol or more.", "On 29, the kelvins at which a measured pressure is reached were off by 8%, 12%, 8% and 12%, in that order of methods, and the pressures by a mean 1.0, 1.6, 1.0 and 1.7 powers of ten. For the 16 metal-organics, hypothetical packings included, log10 of the calculated pressure over the measured one averaged +1.2, +1.9, +0.1 and +2.4, and 9 M(acac)3's entropies of sublimation were 12 to 20% too high, which r²SCAN+rVV10's high enthalpies offset.", "Hypothetical packings were off by 24% in 25 enthalpies and 15% in 6 temperatures, in rev-vdW-DF2. The worst temperature, ZrBr4's, was off by -44%.", "A second DFT program, our DFT code, repeated 44 early crystals' static energies on the same structures. It differed by a mean 1.5% in r²SCAN+rVV10, but was always lower in rev-vdW-DF2: by 4 to 7% for compounds with carbon, and by up to 18% for halides.", "In small crystals, 680 eV (six tested) or finer grids (five) moved the static energies by 0.6% at most. Another 3 Å on the least vacuum and the mesh's least repeat (eleven) moved them by up to 0.3%, or 2% in SbI3. A larger cell for the vibrations moved six crystals' entropies by up to 1.6%, and their lowest optical modes by up to 7%, but in 39 whose first cell had forces of over 0.04 eV/Å it moved the entropy by up to 6%, and in 17 of those a low mode by 10 to 58%. ", "For a random 30 early molecules of over 35 atoms, a longer search of the gas's shapes, from another seed, gained at most 0.6 kJ/mol (0.3% of the static energy). "], "spin": {"net_unpaired_electrons": "1", "about": "The lowest that was found in r²SCAN, for the molecule in its starting shape. It's held in both phases, with the crystal's molecules parallel.", "others_in_kJ_per_mol_above_it": {"3": 315}}, "sublimation": [{"change": "Ti(iPr-amd)(C5Me5)(Et), crystal → Ti(iPr-amd)(C5Me5)(Et), gas", "static_energy_kJ_per_mol": {"rev-vdW-DF2": 124.8, "r²SCAN-D4": 107.6, "r²SCAN+rVV10": 128.5, "PBE0-D4": 100.2, "range": "28.3 kJ/mol, 25% of their mean size"}, "enthalpy_at_298_K_kJ_per_mol_guessed_as_2RT_less": {"rev-vdW-DF2": 119.9, "r²SCAN-D4": 102.7, "r²SCAN+rVV10": 123.5, "PBE0-D4": 95.3, "range": "28.2 kJ/mol, 26% of their mean size"}}], "parts_of_the_first_static_energy_kJ_per_mol": {"parting_the_rigid_molecules_in_rev-vdW-DF2": 129.2, "their_relaxing_in_the_gas_in_rev-vdW-DF2": -4.4, "the_D4_term_of_r²SCAN-D4": 75.1, "the_D4_term_of_PBE0-D4": 118.1}, "in_rev-vdW-DF2": {"mean_bonds_Å": {"measured": {"Ti–N": 2.081, "Ti–C": 2.344}, "relaxed_crystal": {"Ti–N": 2.07, "Ti–C": 2.344}, "gas": {"Ti–N": 2.074, "Ti–C": 2.342}}, "crystal": {"density_g_per_cm3": 1.15, "short_contacts_between_molecules_Å": {"C···H": 2.65, "C···C": 3.27, "H···H": 2.19}, "space_group": "P2_1/c", "hall_symbol": "-P 2ybc", "cell_Å_and_degrees": [15.343, 16.809, 17.838, 90.0, 117.447, 90.0], "fractional_sites": "Ti 0.9752 0.4161 0.7391; Ti 0.4447 0.6805 0.1799; N 0.0613 0.3430 0.8389; N 0.0825 0.3544 0.7234; N 0.5346 0.6011 0.2723; N 0.5425 0.6189 0.1512; C 0.1615 0.3113 0.9895; C 0.9799 0.3377 0.9282; C 0.2035 0.3554 0.6689; C 0.0215 0.3543 0.5703; C 0.8581 0.2590 0.6628; C 0.1274 0.2226 0.7977; C 0.1169 0.5601 0.7051; C 0.8916 0.5411 0.5649; C 0.1230 0.5497 0.8867; C 0.7622 0.5257 0.6591; C 0.9013 0.5378 0.8568; C 0.0612 0.3029 0.9115; C 0.1027 0.3262 0.6554; C 0.8435 0.3489 0.6658; C 0.0930 0.3075 0.7882; C 0.0306 0.5463 0.7214; C 0.9311 0.5366 0.6588; C 0.0334 0.5431 0.8026; C 0.8720 0.5279 0.7011; C 0.9351 0.5324 0.7903; C 0.6381 0.5591 0.4195; C 0.4573 0.5829 0.3645; C 0.6550 0.6191 0.0872; C 0.4710 0.6293 0.9979; C 0.3202 0.5266 0.1098; C 0.5918 0.4840 0.2194; C 0.6212 0.8237 0.2145; C 0.4192 0.8356 0.0435; C 0.5741 0.7874 0.3640; C 0.2447 0.8057 0.0900; C 0.3363 0.7765 0.2871; C 0.5369 0.5542 0.3423; C 0.5543 0.5943 0.0779; C 0.3081 0.6167 0.1153; C 0.5586 0.5689 0.2153; C 0.5205 0.8092 0.2054; C 0.4304 0.8122 0.1286; C 0.4982 0.7936 0.2733; C 0.3520 0.7987 0.1498; C 0.3941 0.7872 0.2394; H 0.2203 0.2836 0.9794; H 0.1611 0.2835 0.0453; H 0.1799 0.3748 0.0036; H 0.9079 0.3326 0.8718; H 0.9938 0.4013 0.9443; H 0.9760 0.3070 0.9812; H 0.2628 0.3347 0.7295; H 0.2051 0.4209 0.6690; H 0.2193 0.3344 0.6179; H 0.9490 0.3330 0.5601; H 0.0347 0.3327 0.5181; H 0.0192 0.4198 0.5680; H 0.7889 0.2261 0.6243; H 0.8906 0.2321 0.7264; H 0.9083 0.2446 0.6359; H 0.1875 0.2163 0.7808; H 0.0672 0.1828 0.7560; H 0.1536 0.2013 0.8627; H 0.1319 0.6244 0.7046; H 0.1046 0.5358 0.6437; H 0.1842 0.5324 0.7541; H 0.8505 0.5972 0.5396; H 0.8401 0.4921 0.5323; H 0.9505 0.5393 0.5462; H 0.1329 0.6108 0.9122; H 0.1904 0.5339 0.8826; H 0.1185 0.5099 0.9338; H 0.7306 0.5843 0.6319; H 0.7319 0.4820 0.6072; H 0.7348 0.5098 0.7043; H 0.8670 0.5964 0.8544; H 0.9632 0.5318 0.9207; H 0.8465 0.4921 0.8496; H 0.0452 0.2385 0.8974; H 0.1026 0.2602 0.6544; H 0.7916 0.3615 0.6917; H 0.8088 0.3741 0.6010; H 0.6961 0.5361 0.4054; H 0.6397 0.5248 0.4726; H 0.6559 0.6216 0.4398; H 0.3848 0.5837 0.3084; H 0.4734 0.6437 0.3903; H 0.4535 0.5438 0.4125; H 0.7155 0.5941 0.1449; H 0.6622 0.6845 0.0911; H 0.6645 0.5988 0.0327; H 0.3988 0.6093 0.9900; H 0.4784 0.6116 0.9416; H 0.4726 0.6947 0.0013; H 0.3583 0.4989 0.1731; H 0.3642 0.5123 0.0768; H 0.2495 0.4946 0.0754; H 0.6383 0.4771 0.1878; H 0.5282 0.4438 0.1883; H 0.6334 0.4634 0.2849; H 0.6395 0.8878 0.2231; H 0.6276 0.8039 0.1584; H 0.6779 0.7926 0.2698; H 0.4040 0.9000 0.0321; H 0.3581 0.8044 0.9914; H 0.4867 0.8238 0.0381; H 0.6057 0.8464 0.3898; H 0.6355 0.7488 0.3712; H 0.5435 0.7632 0.4041; H 0.2194 0.8681 0.0854; H 0.1994 0.7696 0.1103; H 0.2278 0.7865 0.0257; H 0.3072 0.8339 0.2962; H 0.3806 0.7509 0.3502; H 0.2725 0.7371 0.2535; H 0.5214 0.4909 0.3231; H 0.5488 0.5287 0.0716; H 0.2624 0.6295 0.1473; H 0.2676 0.6424 0.0510"}, "gas": {"Ti(iPr-amd)(C5Me5)(Et)": {"search": "The learned potential OrbMol-v2 relaxed 32 shaken starts, with any groups turned, and no other isomer tried. DFT relaxed the shape that it has in the crystal's start, and the potential's lowest. They ended within 0.3 kJ/mol. One ring was then turned halfway to its next atom and it was relaxed again, which gained under 0.3 kJ/mol, if anything.", "ligand_atoms_at_bonding_distance": "Ti has 6 C and 2 N", "dipole_D_in_r²SCAN": 2.11, "structure_Å": "Ti 0.305 0.311 0.102; N -0.954 0.212 -1.542; N 0.519 -1.399 -1.050; C -3.154 0.383 -2.628; C -1.934 2.435 -1.810; C 0.704 -3.838 -1.315; C 2.591 -2.481 -0.334; C 2.292 1.495 -1.988; C -0.011 -1.084 -3.490; C -0.797 -2.265 2.104; C 2.003 -0.853 2.904; C -2.864 0.002 1.419; C 1.608 2.268 2.637; C -1.374 2.853 1.782; C -1.784 1.040 -2.412; C 1.442 -2.493 -1.339; C 1.913 1.601 -0.504; C -0.184 -0.784 -2.019; C -0.485 -0.799 2.075; C 0.767 -0.185 2.381; C -1.423 0.230 1.763; C 0.600 1.232 2.249; C -0.759 1.489 1.874; H -3.051 -0.624 -3.061; H -3.779 0.988 -3.304; H -3.677 0.282 -1.665; H -2.521 3.082 -2.480; H -0.950 2.898 -1.644; H -2.453 2.379 -0.842; H -0.130 -3.849 -2.034; H 0.285 -4.018 -0.313; H 1.386 -4.666 -1.563; H 3.113 -1.512 -0.344; H 3.317 -3.275 -0.568; H 2.210 -2.651 0.684; H 3.119 2.173 -2.274; H 1.441 1.743 -2.646; H 2.617 0.474 -2.253; H 0.173 -2.153 -3.655; H 0.852 -0.528 -3.893; H -0.898 -0.794 -4.065; H -1.313 -2.541 3.042; H 0.113 -2.878 2.038; H -1.454 -2.558 1.270; H 1.957 -1.945 2.794; H 2.133 -0.641 3.981; H 2.916 -0.505 2.396; H -3.463 -0.186 2.328; H -2.991 -0.869 0.757; H -3.305 0.870 0.908; H 1.474 3.203 2.073; H 1.520 2.516 3.711; H 2.638 1.924 2.465; H -0.773 3.544 1.170; H -1.464 3.307 2.786; H -2.384 2.819 1.352; H -1.293 1.160 -3.399; H 1.885 -2.355 -2.346; H 1.625 2.643 -0.258; H 2.792 1.377 0.131"}}}, "run_times": ["r²SCAN single point on a molecule, to choose its spin, in VASP, 2 runs (60 atoms): 217 to 270 s each on 16 vCPUs (AMD EPYC).", "rev-vdW-DF2 relaxation of a crystal and its cell in VASP, 5 runs (480 atoms): 9,714 to 11,957 s each on 32 vCPUs (AMD EPYC, Intel Xeon).", "single points on a crystal, up to r²SCAN+rVV10, in VASP (480 atoms): 3,548 s on 32 vCPUs (Intel Xeon).", "single points on a crystal, up to PBE0, in VASP (480 atoms): 15,294 s on 32 vCPUs (Intel Xeon).", "rev-vdW-DF2 single point on a molecule in its crystal's shape, in VASP, 2 runs (60 atoms): 210 to 302 s each on 16 vCPUs (AMD EPYC).", "a search of a molecule's shapes, with the learned potential OrbMol-v2 (60 atoms): 299 s on 8 vCPUs (AMD EPYC).", "rev-vdW-DF2 relaxation of a molecule in VASP, 3 runs (60 atoms): 1,564 to 2,735 s each on 16 vCPUs (AMD EPYC).", "single points on a molecule, up to r²SCAN+rVV10, in VASP (60 atoms): 683 s on 16 vCPUs (Intel Xeon).", "single points on a molecule, up to PBE0, in VASP (60 atoms): 616 s on 16 vCPUs (AMD EPYC)."]}